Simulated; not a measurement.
{"guest": "Ni", "face": "W(100)", "about": "Ni in place of W, from the face inwards. That bears on whether it gathers at the face of a growing film of W, or is buried in it.", "method": "Plane-wave PAW DFT in VASP 6.6.1, with its usual datasets at 450 eV. rev-vdW-DF2 made the structures, from the proposals of the learned potential PET-MAD. RPBE, BEEF-vdW and r²SCAN+rVV10 are single points on those, with all lengths scaled to each one's own lattice. The face is an ideal one, in a small cell with no other defect, and energies are electronic unless they say otherwise. The slab is W56, 9.4 Å thick with its lowest 16 atoms held, in a cell of 0.81 nm² by 23 Å. Its k-mesh is 3×3 for structures and 4×4 shifted for energies, which are extrapolated from a Gaussian smearing of 0.2 eV, and have a dipole correction. The slab's runs have no spin, and each state was tested for a magnet from one start in rev-vdW-DF2. Against rev-vdW-DF2's, lengths are +0.8% in RPBE, +0.5% in BEEF-vdW, -0.1% in r²SCAN+rVV10. The guest is counted from ferromagnetic solid Ni, and the atom that it replaces from solid W.", "search": "One W atom was replaced in each of 4 of its planes. At each site, PET-MAD relaxed 32 starts up to 1.5 Å off the site, and DFT the lowest one or two that stayed within 2.4 Å of it and left the other atoms on theirs. Any structure in which whole planes of the film had slid was set aside, even if lower, since these values are for the unfaulted film. The guest may be lower between the atoms, on top of the face, or where a neighbour has filled the site, none of which is sought here, and nor is any barrier.", "known_errors": ["Our check against measurements, mostly quoted ones, had only lone atoms in pure metals, with no halogen and only two on a lattice site. It added the interstitials' zero-point energies. For the deepest H's energy against the enthalpy of solution in the bulk, in 14 cases (H), rev-vdW-DF2 was off by a mean 0.11 eV (24% of their mean size), and by 21% in the changes between them, which met our mark. The first figure is 42% in RPBE, 52% in BEEF-vdW and 23% in r²SCAN+rVV10. For the face's state against the deepest, beside the enthalpy of segregation, in 15 cases (C, S, Si and H), rev-vdW-DF2 was off by a mean 0.29 eV (23% of their mean size), and by 56% in the changes between them, which missed our mark. The first figure is 25% in RPBE, 25% in BEEF-vdW and 30% in r²SCAN+rVV10. Those on a lattice site were off by 0.70 eV (50%) and 0.75 eV (79%), against measurements that we had marked beforehand as weak.", "In random samples, the differences between a case's states and tops moved by a mean 0.01 eV (1% of their mean size) and at most 0.10 eV, in 174 cases, with two more k-points each way in rev-vdW-DF2. Lone atoms' formation energies then moved by a mean 0.01 eV (1% of their mean size) and at most 0.14 eV, in 171 cases. The Bader charges' grid wasn't tested.", "Our DFT code, a second code with its own datasets, differed on the energies between states and tops by a mean 0.02 eV (1% of their mean size) and at most 0.14 eV, in 122 cases, and in r²SCAN+rVV10 by a mean 0.02 eV (1% of their mean size) and at most 0.15 eV, in 122 cases. It didn't repeat the formation energies.", "On lattice sites, a larger slab moved those differences in rev-vdW-DF2 by a mean 0.11 eV (13% of their mean size) and at most 0.53 eV, in 18 cases, and the formation energies by a mean 0.09 eV (5% of their mean size) and at most 0.59 eV, in 20 cases.", "Between the atoms, a larger slab moved those differences in rev-vdW-DF2 by a mean 0.08 eV (4% of their mean size) and at most 0.37 eV, in 9 cases, and the formation energies by a mean 0.05 eV (4% of their mean size) and at most 0.20 eV, in 9 cases.", "With three times the starts, on the same potential, 1 of 119 states and 1 of 15 tops were new or over 0.05 eV lower."], "sites": [{"site_under_the_outermost_atoms_Å": 0.0, "the_guest_lies": "in the site", "formation_energy_eV": {"rev-vdW-DF2": -0.8, "RPBE": -0.75, "BEEF-vdW": -0.76, "r²SCAN+rVV10": -0.48, "range": "0.32 eV, 46% of their mean size", "signs": "agree"}, "energy_over_that_at_4.6_Å_eV": {"rev-vdW-DF2": -1.96, "RPBE": -1.88, "BEEF-vdW": -1.93, "r²SCAN+rVV10": -1.82, "range": "0.14 eV, 7% of their mean size", "signs": "agree"}, "in_rev-vdW-DF2": {"move_off_the_site_Å": 0.34, "height_over_the_clean_face's_outermost_atoms_Å": -0.23, "nearest_neighbours_Å": {"W": [2.57, 2.57, 2.57, 2.57, 2.83]}, "bader_charge_e": -0.39, "largest_move_of_a_film_atom_Å": 0.28, "it_and_its_neighbours_Å": "Ni 0.00 0.00 -0.23; W 0.00 -2.26 -1.46; W -2.26 0.00 -1.46; W 2.26 0.00 -1.46; W 0.00 2.26 -1.46; W 0.00 0.00 -3.06"}}, {"site_under_the_outermost_atoms_Å": 1.5, "the_guest_lies": "in the site", "formation_energy_eV": {"rev-vdW-DF2": 0.74, "RPBE": 0.85, "BEEF-vdW": 0.89, "r²SCAN+rVV10": 1.03, "range": "0.29 eV, 33% of their mean size", "signs": "agree"}, "energy_over_that_at_4.6_Å_eV": {"rev-vdW-DF2": -0.41, "RPBE": -0.28, "BEEF-vdW": -0.28, "r²SCAN+rVV10": -0.32, "range": "0.13 eV, 40% of their mean size", "signs": "agree"}, "in_rev-vdW-DF2": {"move_off_the_site_Å": 0.44, "height_over_the_clean_face's_outermost_atoms_Å": -1.91, "nearest_neighbours_Å": {"W": [2.5, 2.5, 2.55, 2.55, 2.55, 2.55, 2.7, 2.7, 2.72]}, "bader_charge_e": -0.44, "largest_move_of_a_film_atom_Å": 0.61, "it_and_its_neighbours_Å": "Ni 0.00 0.00 -1.91; W 0.00 1.69 -0.08; W 0.00 -1.70 -0.08; W 0.00 2.28 -3.06; W -2.27 0.00 -3.08; W 2.27 0.00 -3.08; W 0.00 -2.28 -3.06; W -2.01 0.00 -0.11; W 2.01 0.00 -0.11; W 0.00 0.00 -4.64"}}, {"site_under_the_outermost_atoms_Å": 3.1, "the_guest_lies": "in the site", "formation_energy_eV": {"rev-vdW-DF2": 1.25, "RPBE": 1.21, "BEEF-vdW": 1.26, "r²SCAN+rVV10": 1.47, "range": "0.26 eV, 20% of their mean size", "signs": "agree"}, "energy_over_that_at_4.6_Å_eV": {"rev-vdW-DF2": 0.1, "RPBE": 0.08, "BEEF-vdW": 0.09, "r²SCAN+rVV10": 0.13, "range": "0.05 eV, of values near zero", "signs": "agree"}, "in_rev-vdW-DF2": {"move_off_the_site_Å": 0.13, "height_over_the_clean_face's_outermost_atoms_Å": -3.19, "nearest_neighbours_Å": {"W": [2.63, 2.67, 2.67, 2.72, 2.79, 2.79, 2.79, 2.8, 3.01, 3.08, 3.09, 3.14]}, "bader_charge_e": -0.3, "largest_move_of_a_film_atom_Å": 0.06, "it_and_its_neighbours_Å": "Ni 0.00 0.00 -3.19; W 2.18 0.00 -4.65; W -0.08 2.24 -4.65; W -0.08 -2.24 -4.65; W -2.31 0.00 -4.63; W -0.11 2.22 -1.50; W -0.11 -2.22 -1.50; W 2.21 0.00 -1.49; W -2.23 0.00 -1.49; W -0.07 0.00 -6.20; W 2.14 2.22 -3.09; W 2.14 -2.22 -3.09; W 0.16 0.00 -0.05"}}, {"site_under_the_outermost_atoms_Å": 4.6, "the_guest_lies": "in the site", "formation_energy_eV": {"rev-vdW-DF2": 1.15, "RPBE": 1.12, "BEEF-vdW": 1.17, "r²SCAN+rVV10": 1.34, "range": "0.22 eV, 18% of their mean size", "signs": "agree"}, "in_rev-vdW-DF2": {"move_off_the_site_Å": 0.06, "height_over_the_clean_face's_outermost_atoms_Å": -4.7, "nearest_neighbours_Å": {"W": [2.69, 2.72, 2.72, 2.74, 2.74, 2.75, 2.75, 2.76, 3.11, 3.11, 3.11, 3.14, 3.17, 3.17]}, "bader_charge_e": -0.32, "largest_move_of_a_film_atom_Å": 0.08, "it_and_its_neighbours_Å": "Ni 0.00 0.00 -4.70; W -2.21 0.00 -6.25; W 0.04 -2.24 -6.24; W 0.04 2.24 -6.24; W -2.22 0.00 -3.10; W 2.27 0.00 -6.24; W 0.05 -2.24 -3.10; W 0.05 2.24 -3.10; W 2.24 0.00 -3.10; W 0.03 0.00 -7.81; W -2.18 -2.22 -4.66; W -2.18 2.22 -4.66; W 0.00 0.00 -1.56; W 2.26 -2.22 -4.66; W 2.26 2.23 -4.66"}}], "run_times": ["rev-vdW-DF2 single points on a crystal at several volumes in VASP, 2 runs (1 atoms): 356 to 403 s each on 16 vCPUs (AMD EPYC).", "RPBE single points on a crystal at several volumes in VASP, 2 runs (1 atoms): 21 to 41 s each on 16 vCPUs (AMD EPYC).", "BEEF-vdW single points on a crystal at several volumes in VASP, 2 runs (1 atoms): 228 to 380 s each on 16 vCPUs (AMD EPYC, Intel Xeon).", "r²SCAN+rVV10 single points on a crystal at several volumes in VASP, 2 runs (1 atoms): 94 to 106 s each on 16 vCPUs (AMD EPYC).", "a search with the learned potential PET-MAD, 5 runs (56 atoms): 48 to 100 s each on 16 vCPUs (AMD EPYC).", "rev-vdW-DF2 relaxation of a slab in VASP, with the learned potential PET-MAD choosing the steps, 7 runs (56 atoms): 912 to 2,978 s each on 16 vCPUs (AMD EPYC, Intel Xeon).", "rev-vdW-DF2 single point on a slab in VASP, with Bader's charges by critic2, 5 runs (56 atoms): 698 to 1,296 s each on 16 vCPUs (AMD EPYC, Intel Xeon).", "RPBE, BEEF-vdW and r²SCAN+rVV10 single points on a slab in VASP, 5 runs (56 atoms): 3,982 to 6,270 s each on 16 vCPUs (AMD EPYC, Intel Xeon).", "rev-vdW-DF2 test for spin in VASP, 5 runs (56 atoms): 1,714 to 16,448 s each on 16 vCPUs (AMD EPYC, Intel Xeon)."]}